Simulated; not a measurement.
{"formula": "BaLa2In2Se7", "space_group": "Pbam", "property": "the gap in a hybrid made for molecules, with unscreened exchange at long range", "method": {"name": "a long-range corrected hybrid, starting from the crystal as relaxed in r²SCAN+rVV10", "program": "dft", "settings": {"hybrid": "CAM-B3LYP"}, "run_in": "CAM-B3LYP", "as_run": ["The DFT code calculated the crystal as relaxed in r²SCAN+rVV10, with no atom moved, in CAM-B3LYP, which has 19% exact exchange at short range and 65% at long range, with parameters fitted to molecules."], "in_general": "CAM-B3LYP (Yanai et al., 2004) and LC-ωPBE (Vydrov and Scuseria, 2006) lack a crystal's screening. Spin–orbit coupling and zero-point motion are left out. Allowing for those, in our tests CAM-B3LYP's gaps were 1 to 3 eV too wide in semiconductors and main-group oxides, and LC-ωPBE's 4 to 5, reaching 5 and 7 with partly filled d shells. CAM-B3LYP was within about 1 eV in alkali halides and alkaline-earth fluorides. The DFT code gives the levels and the moments. Our own scripts find the band edges, taking levels between the k-mesh's points from a like hybrid of shorter range."}, "notes": ["The DFT code calculated the crystal as relaxed in r²SCAN+rVV10, with no atom moved, in CAM-B3LYP, which has 19% exact exchange at short range and 65% at long range, with parameters fitted to molecules."], "structure": {"cell": {"a": 12.138, "b": 12.955, "c": 4.207}, "sites": [["Ba", "2a", 0, 0, 0], ["La", "4g", 0.1184, 0.3566, 0], ["In", "4h", 0.2132, 0.6207, 0.5], ["Se", "2d", 0, 0.5, 0.5], ["Se", "4g", 0.1409, 0.717, 0], ["Se", "4h", 0.08, 0.1939, 0.5], ["Se", "4h", 0.2109, 0.9344, 0.5]], "relaxed_in": "r²SCAN+rVV10", "starting_structure": "a calculated one from the Open Quantum Materials Database"}, "values": {"band_gap_by_CAM-B3LYP_in_eV": 3.98}, "notes_on_the_results": {"notes": ["Band gap (CAM-B3LYP): 3.98 eV, direct, at Γ. r²SCAN+rVV10's own gap is 1.17 eV, and direct."]}, "run_times": {"this_calculation": ["CAM-B3LYP single point (24 atoms, 24 k-points): 8.4 min on 32 vCPUs (AMD EPYC).", "The DFT code, double-range-separated hybrid single point with band energies (24 atoms, 24 k-points, bands at 3 k-points): 10 min on 32 vCPUs (AMD EPYC).", "Together these used 9.9 vCPU-hours."]}}